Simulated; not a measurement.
{"formula": "GaAl2P3", "space_group": "Cc", "property": "Seebeck coefficient against doping and temperature", "of": {"carriers": "holes"}, "method": {"name": "Boltzmann equation at a constant relaxation time, on HSE06's bands with spin–orbit coupling, as our own script fitted them to its levels and r²SCAN's", "program": "The DFT code and BoltzTraP2 26.3.1"}, "notes": ["BoltzTraP2 interpolated the bands from 567 k-points that symmetry leaves distinct, and misses further points near the edges by about 2 meV.", "Each mass is that of one parabolic band with as many holes and the same conductivity or Seebeck coefficient.", "The values without an axis are for grains of all orientations side by side. In so low a symmetry the axes are the conductivity's principal ones, which are found anew at each doping and temperature.", "While one sign of carrier conducts, the coefficient depends on how the relaxation time changes with energy, and not on its length. The second set of values has scattering in proportion to the density of states, which in doped crystals missed measurements by more, nearly always falling short, and sometimes had the wrong sign.", "The highest power factor is sought among the dopings of 10¹⁷ to 10²¹ per cm³ that give the coefficient the carriers' own sign, and leave the Fermi level within 0.5 eV of the gap.", "Doping only moves the Fermi level in the static crystal's bands, which is crude at 10²¹ per cm³. Phonon drag and polarons are left out, and whether the crystal can be so doped or so heated isn't calculated.", "The remaining notes are on the crystal's structure and ground state.", "The gap in r²SCAN is typically 20 to 30% too narrow, by our tests."], "caution": "Some of these results are doubtful; see the notes after them.", "structure": {"cell": {"a": 6.702, "b": 11.606, "c": 6.701, "beta": 109.48}, "sites": [["Ga", "4a", 0, 0.083, 0], ["Al", "4a", 0.0002, 0.2499, 0.5001], ["Al", "4a", 0.4996, 0.0834, 0.5], ["P", "4a", 0.3749, 0.4168, 0.1252], ["P", "4a", 0.3752, 0.2503, 0.6251], ["P", "4a", 0.3749, 0.0834, 0.125]], "relaxed_in": "r²SCAN", "starting_structure": "a calculated one from the Alexandria database"}, "values": {"net_doping_per_cm3": [1e+18, 1e+19, 1e+20, 1e+21], "seebeck_coefficient_microvolt_per_K": {"300 K": [563, 367, 187, 55], "600 K": [663, 465, 271, 102], "900 K": [714, 516, 320, 137]}, "seebeck_coefficient_with_scattering_by_density_of_states_microvolt_per_K": {"300 K": [475, 284, 130, 36], "600 K": [598, 402, 217, 71], "900 K": [659, 461, 268, 100]}, "seebeck_coefficient_by_axis_microvolt_per_K": {"best conducting": {"300 K": [562, 366, 186, 55], "600 K": [663, 465, 271, 103], "900 K": [715, 516, 320, 138]}, "second": {"300 K": [564, 368, 188, 55], "600 K": [663, 465, 271, 101], "900 K": [715, 517, 320, 138]}, "third": {"300 K": [562, 366, 186, 56], "600 K": [663, 465, 271, 102], "900 K": [714, 516, 319, 136]}}, "conductivity_over_relaxation_time_1e18_per_ohm_m_s": {"300 K": [0.045, 0.45, 4.6, 48], "600 K": [0.047, 0.47, 4.7, 47], "900 K": [0.047, 0.47, 4.7, 46]}, "conductivity_over_relaxation_time_by_axis_1e18_per_ohm_m_s": {"best conducting": {"300 K": [0.046, 0.46, 4.7, 49], "600 K": [0.047, 0.47, 4.8, 48], "900 K": [0.047, 0.47, 4.7, 47]}, "second": {"300 K": [0.045, 0.45, 4.6, 48], "600 K": [0.047, 0.47, 4.7, 47], "900 K": [0.047, 0.47, 4.7, 46]}, "third": {"300 K": [0.045, 0.45, 4.5, 47], "600 K": [0.046, 0.46, 4.6, 47], "900 K": [0.046, 0.46, 4.6, 45]}}, "fermi_level_below_the_valence_band_top_eV": {"300 K": [-0.09, -0.03, 0.04, 0.21], "600 K": [-0.25, -0.13, 0.0, 0.2], "900 K": [-0.43, -0.25, -0.07, 0.18]}, "conductivity_mass_in_electron_masses": {"300 K": [0.62, 0.62, 0.61, 0.59], "600 K": [0.6, 0.6, 0.6, 0.59], "900 K": [0.6, 0.6, 0.6, 0.61]}, "seebeck_mass_in_electron_masses": {"300 K": [1.7, 1.7, 1.8, 1.9], "600 K": [1.9, 1.9, 1.9, 1.8], "900 K": [1.8, 1.8, 1.8, 1.8]}, "highest_power_factor_over_relaxation_time_1e10_W_per_m_K2_s": {"300 K": 19, "600 K": 52, "900 K": 88}, "doping_at_that_power_factor_per_cm3": {"300 K": 3e+20, "600 K": 6e+20, "900 K": 9e+20}, "seebeck_coefficient_at_that_power_factor_microvolt_per_K": {"300 K": 117, "600 K": 136, "900 K": 148}, "gap_of_these_bands_eV": 2.26}, "ground_state": {"method": "r²SCAN", "program": "dft", "energy_above_hull_meV_per_atom": 3, "magnetic_order": "none"}, "notes_on_the_results": {"notes": ["The bands are r²SCAN's, corrected by a fit to HSE06's own levels at 49 k-points. Near the edges the fit misses a point that is left out of it by about 4 meV, on average.", "The bands have a gap of 2.26 eV, against a gap of 1.90 eV in r²SCAN with spin–orbit coupling.", "Within 0.3 eV of their top, the valence bands have maxima at Γ (one valley, shared by 2 bands) and at Γ (one valley, 0.07 eV lower)."], "on_the_method": {"known_error": "In our only tests with gaps over 1 eV in r²SCAN, on three oxides and TiCoSb, whose gaps reach 2.2 eV, it fell short of all 14 measured coefficients, typically by a third."}}, "run_times": {"this_property": ["r²SCAN+SOC single point with band energies, 7 runs (12 atoms, 36 k-points): from 10 s (bands at 10 k-points) to 83 s (bands at 130 k-points) on 16 vCPUs, summing to 4.6 min.", "Gaussian-process model of a hybrid's correction to the bands, 3 runs: 2 to 3 s each on 4 vCPUs (AMD EPYC), summing to 8 s.", "HSE06+SOC single point with band energies, 2 runs (12 atoms, 3×3×3 k-mesh, light settings): 2.9 min (bands at 22 k-points) and 3.1 min (bands at 17 k-points) on 16 vCPUs (AMD EPYC).", "BoltzTraP2, band interpolation and Boltzmann transport (12 atoms, 18 bands, 567 irreducible k-points): 10 s on 4 vCPUs (AMD EPYC).", "BoltzTraP2, band interpolation and search for valleys (12 atoms, 18 bands, 567 irreducible k-points): 5 s on 4 vCPUs (AMD EPYC).", "Together these used 2.8 vCPU-hours."]}}